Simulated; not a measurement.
{"formula": "LiBa2ReO6", "space_group": "Fm-3m", "property": "quasiparticle band gap", "method": {"name": "G₀W₀ from r²SCAN, without phonons or spin–orbit coupling, but for the values that name the coupling", "program": "dft", "known_error": "In our tests on 47 oxides of early transition metals, G₀W₀ from r²SCAN was nearly always too wide: by 0.3 eV on average against ten band gaps, and by 1.2 against 37 edges of absorption. With Ti, V or Cr that is probably partly because our basis is incomplete."}, "notes": ["For the gap with spin–orbit coupling, each band edge is moved as the coupling moves it in r²SCAN.", "Excitons absorb light below this gap: by some tens of meV in a covalent semiconductor, by up to several tenths of an eV in an oxide, and by 1 to 4 eV where molecular ions or separate groups, such as NO₂⁻ or VO₄³⁻, hold them.", "The DFT code gives the quasiparticle levels, and our own scripts extrapolate them in plane waves and k-points and interpolate them onto a denser mesh of k-points.", "Coordinates of k are in the reciprocal axes of the conventional cell."], "caution": "Some of these results are doubtful; see the notes after them.", "values": {"band_gap_eV": 3.67, "gap_type": "indirect, but nearly direct", "valence_top_at": "Γ", "conduction_bottom_at": "X", "least_direct_gap_eV": 3.73, "least_direct_gap_at": "X", "numerical_error_eV": 0.06, "quasiparticle_weight_at_valence_top": 0.73, "quasiparticle_weight_at_conduction_bottom": 0.79, "gap_between_the_same_states_in_r²SCAN_eV": 2.31, "gap_between_the_same_states_with_bare_exchange_eV": 11.6, "band_gap_with_spin_orbit_eV": 3.64, "least_direct_gap_with_spin_orbit_eV": 3.7}, "structure": {"cell": {"a": 8.123}, "sites": [["Li", "4a", 0, 0, 0], ["Ba", "8c", 0.25, 0.25, 0.25], ["Re", "4b", 0.5, 0.5, 0.5], ["O", "24e", 0.2685, 0, 0]], "relaxed_in": "r²SCAN", "starting_structure": "a calculated one from the Materials Project"}, "ground_state": {"method": "r²SCAN", "program": "dft", "energy_above_hull_meV_per_atom": 0, "band_gap_eV": 2.31, "band_gap_with_spin_orbit_eV": 2.28, "magnetic_order": "none"}, "notes_on_the_results": {"notes": ["Other k-points, in another valley or along a flat band, lie so near an edge in energy that whether the gap is direct is too close to tell. Taken at face value, the valence band is 0.03 eV lower at a point near k = (0.5, 0, 0) than at Γ.", "On 64 k-points, with the screening and the empty bands cut off at 100 eV, G₀W₀'s gap is an unconverged 3.54 eV. Extrapolating the mesh, from 16 and 64 points, changes that by 0.00 eV. Extrapolating the basis, by runs with harder PAW files and cutoffs of up to 400 eV on a coarser mesh, and by a remainder that is fitted to higher cutoffs in small cells, changes it by +0.13 eV. The numerical error is about ±0.06 eV, mostly from the basis."]}, "run_times": {"this_property": ["G₀W₀@r²SCAN quasiparticle energies with their ground state, 5 runs (10 atoms): from 11 s (4 k-points, 341 bands, 100 eV screening cutoff) to 35 s (4 k-points, 1,319 bands, 260 eV screening cutoff) on 4 vCPUs (Intel Xeon), summing to 1.9 min.", "G₀W₀@r²SCAN quasiparticle energies with their ground state (10 atoms, 4 k-points, 2,478 bands, 400 eV screening cutoff): 56 s on 16 vCPUs (Intel Xeon).", "r²SCAN single point with band energies (10 atoms, 4×4×4 k-mesh, bands at 4 k-points): 6 s on 4 vCPUs (Intel Xeon).", "r²SCAN+SOC single point with band energies (10 atoms, 4×4×4 k-mesh, with a search for the band edges over many further k-points): 6 s on 16 vCPUs (Intel Xeon).", "Together these used 25 vCPU-minutes."]}}